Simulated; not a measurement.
{"formula": "KCuScSe3", "space_group": "P2_1/m", "property": "electric field gradients and quadrupole couplings", "method": {"name": "r²SCAN+rVV10", "program": "dft", "known_error": "In our tests on 74 crystals, 83 quadrupole couplings of various elements lay typically 10% from the measured ones, and within 25% four times in five, though small ones can be far off."}, "notes": ["The gradients are for atoms at rest. Vzz is the tensor's principal value of largest size. A coupling is the size of eQVzz/h, for the isotope's tabulated quadrupole moment Q (Stone, IAEA, INDC(NDS)-0833, 2021). A site's number counts its element's sites in the structure's order."], "caution": "Some of these results are doubtful; see the notes after them.", "structure": {"cell": {"a": 8.833, "b": 3.838, "c": 9.4, "beta": 111.71}, "sites": [["K", "2e", 0.2122, 0.25, 0.2414], ["Cu", "2e", 0.0817, 0.25, 0.598], ["Sc", "2e", 0.6751, 0.25, 0.1433], ["Se", "2e", 0.1143, 0.25, 0.8622], ["Se", "2e", 0.5324, 0.25, 0.8377], ["Se", "2e", 0.7877, 0.25, 0.4628]], "relaxed_in": "r²SCAN+rVV10", "starting_structure": "a calculated one from the Alexandria database"}, "values": {"sites": {"K": {"Vzz_1e21_V_per_m2": -1.03, "asymmetry": 0.22, "isotope": "39K", "quadrupole_coupling_size_MHz": 1.5, "highest_NQR_line_MHz": 0.756}, "Cu": {"Vzz_1e21_V_per_m2": 4.78, "asymmetry": 0.93, "Vzz_axis": "at 83° to its shortest bond (to Se)", "isotope": "63Cu", "quadrupole_coupling_size_MHz": 25.4, "highest_NQR_line_MHz": 14.4}, "Sc": {"Vzz_1e21_V_per_m2": 1.14, "asymmetry": 0.64, "isotope": "45Sc", "quadrupole_coupling_size_MHz": 6.08, "highest_NQR_line_MHz": 1.25}, "Se1": {"Vzz_1e21_V_per_m2": 8.21, "asymmetry": 0.59}, "Se2": {"Vzz_1e21_V_per_m2": -5.17, "asymmetry": 0.54}, "Se3": {"Vzz_1e21_V_per_m2": -19.4, "asymmetry": 0.13}}}, "ground_state": {"method": "r²SCAN+rVV10", "program": "dft", "energy_above_hull_meV_per_atom": 30, "magnetic_order": "none"}, "notes_on_the_results": {"notes": ["By Löwdin's projections, Cu's d orbitals hold 9.67 electrons, and dxy + dx²−y² − (dxz + dyz)/2 − dz² is +0.09, with z along the axis of Vzz. These counts move charge from anions to cations, so they compare only between sites with like neighbours, and to about 0.03 electron. A positive imbalance makes Vzz more positive, but uneven p orbitals, which aren't counted, often outweigh it.", "At K, Sc, Se1, Se2 and Se3, a coarser mesh of k-points may change the gradient by up to a quarter, or by 0.04 × 10²¹ V/m² where it is small.", "Where the asymmetry is near 1, Vzz's sign and axis say little."]}, "run_times": {"this_property": ["r²SCAN+rVV10 single point with electric field gradients, 2 runs (12 atoms): 26 s (320 k-points) and 44 s (700 k-points) on 16 vCPUs (Intel Xeon).", "r²SCAN+rVV10 single point (12 atoms, 320 k-points): 31 s on 16 vCPUs (Intel Xeon).", "Together these used 27 vCPU-minutes."]}}